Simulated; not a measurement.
{"formula": "Ba2PdSbO6", "space_group": "Fm-3m", "property": "magnetic ground state among collinear orders", "method": {"name": "r²SCAN", "program": "dft", "known_error": "On oxides and halides that come out as metals without a U in our tests, it told rightly whether a magnet has a net moment or is an antiferromagnet in 25 of 44, and gave moments to 32 of 38 that have no magnetic order. Its competing phases and elements may have used any of our builds. Put on one zero, their energies agreed within 0.13 meV per atom in nine of ten, but about one magnetic run in fifty ended in another state."}, "notes": ["The values leave out spin–orbit coupling."], "structure": {"cell": {"a": 8.196}, "sites": [["Ba", "8c", 0.25, 0.25, 0.25], ["Pd", "4a", 0, 0, 0], ["Sb", "4b", 0.5, 0.5, 0.5], ["O", "24e", 0.2553, 0, 0]], "relaxed_in": "r²SCAN", "starting_structure": "a calculated one from the Alexandria database"}, "values": {"magnetic_order": "none", "kind_of_order_is_decided_in_this_method": true, "net_moment_μB_per_formula_unit": 0.0}, "ground_state": {"method": "r²SCAN", "program": "dft", "energy_above_hull_meV_per_atom": 38}, "notes_on_the_results": {"notes": ["No lower state came from starting with parallel or opposed spins."]}}